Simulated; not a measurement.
{"formula": "RbK2Au3As2", "space_group": "R-3m", "property": "band gap", "method": {"name": "HSE06, without phonons or spin–orbit coupling, but for the values that name the coupling", "program": "dft", "known_error": "In our tests on 150 semiconductors to which it gave 1 to 4 eV, HSE06 missed the measured gap by 0.3 eV on average, and was up to about 1 eV too narrow in ionic ones."}, "notes": ["The change that spin–orbit coupling makes to the gap is from HSE06 made self-consistent with it.", "In our tests on 16 gaps under 4 eV, HSE06 with the coupling was 0.2 eV narrower than measured on average, and it can be 1 eV narrower in an ionic crystal.", "Coordinates of k are in the reciprocal axes of the conventional cell."], "structure": {"cell": {"a": 6.089, "c": 20.375}, "sites": [["Rb", "3a", 0, 0, 0], ["K", "6c", 0, 0, 0.4154], ["Au", "9d", 0.5, 0, 0.5], ["As", "6c", 0, 0, 0.2547]], "relaxed_in": "r²SCAN+rVV10", "starting_structure": "a calculated one, made by putting other elements into a structure from the Materials Project or the Crystallography Open Database and relaxing it with the learned potential PET-OMat"}, "values": {"band_gap_eV": 1.44, "gap_type": "direct", "valence_top_at": "zone-boundary point k = (0, 0, 1.5)", "conduction_bottom_at": "zone-boundary point k = (0, 0, 1.5)", "least_direct_gap_eV": 1.44, "band_gap_with_spin_orbit_eV": 1.17, "least_direct_gap_with_spin_orbit_eV": 1.17}, "ground_state": {"method": "r²SCAN+rVV10", "program": "dft", "energy_above_hull_meV_per_atom": 0, "band_gap_eV": 1.12, "band_gap_with_spin_orbit_eV": 0.84, "magnetic_order": "none"}, "run_times": {"this_property": ["HSE06 single point with band energies, 2 runs (8 atoms): 11 s (25 k-points, bands at 1 k-point) and 54 s (108 k-points, bands at 3 k-points) on 16 vCPUs (Intel Xeon).", "HSE06+SOC single point with band energies (8 atoms, 25 k-points, bands at 1 k-point): 46 s on 16 vCPUs (AMD EPYC).", "Together these used 30 vCPU-minutes."]}}